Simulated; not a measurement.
{"material": "amorphous Al₄₉Y₂₄Hf₁₈Zr₉ oxide", "family": "amorphous high-κ oxides", "design": {"base": "Al", "second": "Hf", "second_percent": 18, "third": "Y", "third_percent": 24, "fourth": "Zr", "fourth_percent": 9, "nitrogen": 0}, "nominal_atomic_percent": {"Al": 18.6, "Hf": 6.83, "O": 62.05, "Y": 9.11, "Zr": 3.42}, "method": "One cell of this glass, which learned potentials quenched from the melt and DFT then relaxed. One cell's values scatter about the glass's. Springs kept the hot anions from pairing. So fast a quench leaves more disorder than a real glass has, and the composition may really crystallise or unmix. VASP then calculated the cells in r²SCAN+rVV10 at one k-point, without spin. A cell counts as relaxed if no force is over 0.15 eV/Å. A learned potential proposes how the ions follow a strain or a field, and directions in which it slides are pinned. That can leave one cell's modulus a fifth too high. The moduli are Voigt's averages, an upper bound. Neighbours are counted within 1.32 times the cation's usual distance to its three nearest anions, and their means are over the cations. The mean bond length averages each kind of bond's median. The formation energy is from the elements' crystals and molecules, whose runs had their own cutoff and k-meshes, with no correction. The electrons' responses are plain r²SCAN's. The spectrum is of independent electrons on a finer mesh, with the empty bands raised by HSE06's shift. Tauc's line is fitted where α is 30,000 to 200,000 per cm, and no gap is given where it ends well below the cells' lowest transitions. The index is at 633 nm, from ε∞ in a finite field, with that spectrum's dispersion.", "check_against_measurements": {"summary": "Against measurements on dense films and bulk glasses of oxides and oxynitrides, this method's mean error, and its root-mean-square error in a change, were: density 1% low and 5% (45 cases); Young's modulus 18% low and 21% (29 cases); index 1% high and 3% (34 cases); dielectric constant κ 3% low and 37% (76 cases); Tauc gap 13% low and 23% (31 cases, and 1 with no value). Over amorphous materials of all sorts, they were 1% high and 2% for 50 bond lengths, and 1% high and 13% for 53 coordination numbers. No formation energy or thermal conductivity was compared.", "properties": {"density": {"bar": "met", "least_change_taken_as_resolved": "12%"}, "Young's modulus": {"bar": "missed, with an error in a change of 21% (23% among films), against a bar of 11% and 64% for predicting no change", "least_change_taken_as_resolved": "26%"}, "refractive index": {"bar": "missed, with an error in a change of 4.1% among films, against a bar of 3.5% and 19% for predicting no change", "least_change_taken_as_resolved": "7%"}, "dielectric constant κ": {"bar": "missed, with an error in a change of 37% (45% among films), against a bar of 15% and 90% for predicting no change", "least_change_taken_as_resolved": "57%"}, "Tauc gap": {"bar": "missed, with an error in a change of 23%, against a bar of 9% and 39% for predicting no change", "least_change_taken_as_resolved": "26%"}, "mean bond length": {"bar": "missed, with an error in a change of 2.7% among films, against a bar of 2% and 22% for predicting no change", "least_change_taken_as_resolved": "4%"}, "mean coordination number": {"bar": "missed, with an error in a change of 13% (15% among films), against a bar of 10% and 69% for predicting no change", "least_change_taken_as_resolved": "17%"}}}, "atoms_in_the_cell": {"Al": 19, "Hf": 7, "O": 62, "Y": 9, "Zr": 3}, "density_g_per_cm3": 5.35, "youngs_modulus_gpa": 122.257, "mean_coordination": 5.605, "mean_bond_length_angstrom": 2.048, "formation_energy_ev_per_atom": -3.515, "static_dielectric_constant": 15.818, "refractive_index": 1.899, "tauc_gap_ev": 5.599, "bulk_modulus_gpa": 108.701, "shear_modulus_gpa": 46.572, "electronic_dielectric_constant": 3.524, "hse06_gap_between_levels_at_gamma_ev": 5.732, "failures": [], "structure_from_the_learned_potential": {"cubic_cell_side_angstrom": 10.6, "positions_angstrom": {"Al": [[10.404, 6.2, 7.675], [9.867, 3.877, 1.516], [9.312, 8.239, 2.83], [5.08, 1.301, 3.467], [2.906, 0.483, 5.049], [2.681, 5.99, 9.356], [10.447, 0.473, 3.249], [7.414, 2.882, 10.437], [7.286, 10.247, 4.442], [5.848, 9.83, 7.528], [3.205, 8.427, 8.071], [1.672, 8.568, 3.712], [5.531, 6.94, 6.806], [7.644, 5.486, 1.335], [5.484, 2.14, 8.365], [5.593, 5.17, 9.245], [5.824, 0.21, 10.438], [10.523, 5.222, 9.997], [8.659, 10.03, 0.767]], "Hf": [[8.446, 7.269, 5.51], [2.304, 5.997, 1.939], [0.411, 9.704, 6.571], [8.036, 4.37, 7.245], [2.808, 0.847, 8.611], [1.618, 2.966, 3.111], [10.169, 1.921, 9.602]], "O": [[10.368, 6.144, 5.927], [2.132, 8.416, 1.589], [9.922, 0.806, 7.517], [6.605, 6.344, 10.121], [1.285, 2.161, 8.542], [6.097, 3.479, 9.353], [2.054, 0.033, 10.359], [8.896, 2.547, 0.753], [1.444, 6.063, 0.047], [8.434, 4.416, 2.697], [3.938, 2.323, 7.559], [1.54, 9.084, 8.237], [6.843, 10.234, 6.167], [0.389, 3.559, 0.059], [1.083, 4.13, 4.943], [3.489, 7.548, 9.577], [1.494, 8.439, 5.516], [10.121, 2.639, 3.214], [6.567, 2.734, 6.888], [1.664, 5.917, 7.911], [7.136, 9.499, 10.56], [9.417, 6.718, 3.712], [8.39, 2.578, 8.841], [9.924, 4.622, 8.379], [10.204, 7.093, 9.214], [8.186, 8.82, 4.093], [4.266, 6.361, 2.126], [0.322, 0.509, 4.984], [0.532, 4.786, 2.479], [4.657, 9.8, 0.747], [6.354, 0.221, 3.107], [9.853, 10.587, 10.187], [6.263, 8.183, 7.908], [2.555, 2.216, 4.727], [9.31, 8.373, 1.041], [6.577, 4.096, 1.052], [8.219, 1.133, 4.762], [2.859, 9.903, 3.716], [2.941, 4.042, 2.028], [3.829, 7.37, 6.82], [4.435, 1.444, 9.833], [6.891, 6.815, 2.169], [3.962, 4.896, 9.847], [6.364, 7.162, 5.289], [8.947, 0.263, 2.274], [1.879, 6.818, 3.648], [9.321, 8.666, 6.759], [6.55, 1.566, 0.684], [7.905, 5.102, 5.299], [9.246, 3.124, 6.173], [9.149, 5.322, 0.473], [4.155, 9.907, 7.983], [2.157, 0.461, 6.657], [5.731, 2.983, 3.651], [6.429, 0.577, 8.557], [1.274, 1.089, 2.309], [8.358, 6.377, 7.501], [0.137, 9.238, 3.178], [3.912, 1.496, 2.183], [5.888, 5.359, 7.533], [4.614, 0.886, 5.099], [4.137, 5.15, 5.07]], "Y": [[5.827, 5.601, 3.735], [0.762, 2.343, 6.33], [5.307, 7.714, 0.822], [4.568, 3.139, 0.8], [2.23, 6.171, 5.704], [4.611, 3.132, 5.661], [8.061, 7.768, 9.194], [7.784, 2.153, 2.741], [0.777, 8.677, 10.369]], "Zr": [[2.874, 10.406, 1.59], [9.802, 4.753, 4.314], [8.11, 1.298, 6.751]]}}, "structure_relaxed_by_dft": {"cubic_cell_side_angstrom": 10.592, "positions_angstrom": {"Al": [[10.369, 6.196, 7.659], [9.867, 3.881, 1.506], [9.29, 8.228, 2.825], [5.078, 1.282, 3.458], [2.921, 0.462, 5.062], [2.68, 5.984, 9.35], [10.438, 0.467, 3.247], [7.416, 2.892, 10.423], [7.275, 10.238, 4.445], [5.833, 9.829, 7.519], [3.192, 8.428, 8.061], [1.663, 8.542, 3.712], [5.518, 6.937, 6.798], [7.65, 5.513, 1.31], [5.468, 2.157, 8.358], [5.603, 5.179, 9.254], [5.816, 0.224, 10.427], [10.522, 5.221, 9.97], [8.654, 10.024, 0.763]], "Hf": [[8.44, 7.259, 5.502], [2.312, 5.984, 1.936], [0.399, 9.699, 6.571], [8.015, 4.372, 7.233], [2.802, 0.856, 8.613], [1.624, 2.95, 3.108], [10.154, 1.916, 9.584]], "O": [[10.348, 6.121, 5.915], [2.142, 8.385, 1.601], [9.903, 0.806, 7.527], [6.633, 6.345, 10.126], [1.28, 2.167, 8.531], [6.093, 3.484, 9.346], [2.049, 0.031, 10.356], [8.9, 2.541, 0.737], [1.443, 6.064, 0.05], [8.446, 4.42, 2.687], [3.919, 2.331, 7.548], [1.531, 9.08, 8.233], [6.847, 10.224, 6.171], [0.39, 3.561, 0.049], [1.102, 4.123, 4.927], [3.469, 7.553, 9.569], [1.461, 8.417, 5.516], [10.122, 2.619, 3.206], [6.545, 2.745, 6.881], [1.644, 5.899, 7.915], [7.134, 9.511, 10.541], [9.417, 6.712, 3.708], [8.369, 2.575, 8.825], [9.898, 4.612, 8.366], [10.19, 7.084, 9.205], [8.193, 8.818, 4.107], [4.285, 6.328, 2.108], [0.289, 0.503, 4.989], [0.549, 4.774, 2.478], [4.652, 9.794, 0.731], [6.342, 0.19, 3.095], [9.845, 10.573, 10.175], [6.239, 8.18, 7.907], [2.554, 2.187, 4.724], [9.3, 8.367, 1.036], [6.598, 4.114, 1.039], [8.188, 1.148, 4.752], [2.85, 9.879, 3.731], [2.946, 4.03, 2.033], [3.814, 7.364, 6.815], [4.425, 1.459, 9.828], [6.914, 6.836, 2.177], [3.971, 4.912, 9.86], [6.356, 7.166, 5.285], [8.938, 0.256, 2.275], [1.912, 6.8, 3.655], [9.304, 8.643, 6.791], [6.544, 1.58, 0.687], [7.886, 5.102, 5.29], [9.233, 3.124, 6.16], [9.162, 5.319, 0.473], [4.14, 9.91, 7.968], [2.143, 0.452, 6.656], [5.722, 2.971, 3.613], [6.405, 0.59, 8.548], [1.275, 1.072, 2.303], [8.35, 6.374, 7.488], [0.135, 9.219, 3.168], [3.902, 1.485, 2.19], [5.89, 5.365, 7.538], [4.627, 0.873, 5.099], [4.146, 5.144, 5.068]], "Y": [[5.837, 5.6, 3.726], [0.76, 2.343, 6.321], [5.319, 7.717, 0.827], [4.591, 3.15, 0.835], [2.222, 6.146, 5.701], [4.598, 3.122, 5.644], [8.068, 7.803, 9.159], [7.782, 2.152, 2.736], [0.782, 8.654, 10.368]], "Zr": [[2.871, 10.385, 1.596], [9.79, 4.736, 4.315], [8.092, 1.309, 6.748]]}}, "run_times": ["melt and quench on the learned potential PET-MAD-S 1.6 (with VASP's single points, to correct its pressure), 6 runs (100 to 103 atoms): 3,064 to 7,399 s each on 4 vCPUs (AMD EPYC, Intel Xeon).", "r²SCAN+rVV10 relaxation in VASP, 6 runs (100 to 103 atoms): 289 to 721 s each on 16 vCPUs (AMD EPYC, Intel Xeon).", "r²SCAN response to a field in VASP, 4 runs (100 to 103 atoms): 1,046 to 1,755 s each on 16 vCPUs (AMD EPYC, Intel Xeon).", "r²SCAN+rVV10 force constants in VASP, 4 runs (100 to 103 atoms): 449 to 760 s each on 16 vCPUs (AMD EPYC, Intel Xeon).", "r²SCAN+rVV10 elastic constants in VASP, 6 runs (100 to 103 atoms): 682 to 1,017 s each on 16 vCPUs (AMD EPYC, Intel Xeon).", "HSE06 levels in VASP, 4 runs (100 to 103 atoms): 154 to 304 s each on 16 vCPUs (AMD EPYC, Intel Xeon).", "r²SCAN optical spectrum in VASP, 4 runs (100 to 103 atoms): 478 to 878 s each on 16 vCPUs (AMD EPYC, Intel Xeon)."]}